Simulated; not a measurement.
{"formula": "Ga3AlAs4", "space_group": "P-43m", "property": "a dopant's or impurity's charge states, levels and formation energy", "of": {"defect": "interstitial Cu"}, "series": ["Guests between the atoms in Ga3AlAs4 (P-43m)", "Cu between the atoms in different crystals"], "results": {"r²SCAN": {"method": {"name": "r²SCAN supercell at one k-point, searched from several starting structures in PBEsol, corrected for its size, and set against HSE06's band edges, with the energies of the states that are stable or nearly so from a larger supercell of 96 atoms at four k-points", "program": "VASP 6.6.1 for the supercells and the alignment of the band edges, and our DFT code for the host's permittivities, gap in HSE06 and competing phases, with our own scripts for the search, the relaxations and the size correction", "known_error": "As it's run here, against 10 measured levels of interstitials (all in Si or Ge), this method was 0.08 eV off on average, or 7% of the gap (18% at worst), where guessing mid-gap is 27% off. Any that it didn't find in the gap (2) count as at its edge. That passed our mark. The tests of the method as it's run here weren't blind: the calculation, and our rules for which values count, were refined after results on those cases had been seen, though nothing was fitted to them. Formation energies were checked only for 8 interstitial 3d metals in Si, and were 0.43 eV (16%) from measured ones on average, and mostly too low.", "formation_energies": "They are VASP's, all raised by 0.01 eV, which is our DFT code's difference from it on single points at a charge of +1, each with its own elements. That is because VASP's PAW files here are lighter."}, "values": {"host_band_gap_in_HSE06_eV": 1.67, "stable_charges": [1, -1], "transition_levels": [{"charges": "+1/-1", "above_valence_band_eV": 1.48, "below_conduction_band_eV": 0.19}], "formation_energy_with_fermi_level_at_valence_band_top_eV": {"+1": 0.79, "-1": 3.74}, "formation_energy_with_fermi_level_in_mid_gap_eV": 1.62, "growth_for_these_energies": {"favours_the_defect": "most", "chemical_potentials_from_elements_at_0_K_eV": {"Cu": 0.0}, "in_equilibrium_with": ["elemental Cu"]}}, "bader_charges": {"method": "Bader's partition of r²SCAN's density in our DFT code, on VASP's structures and spins, in units of e. They are usually much smaller than formal charges.", "by_the_cell's_charge": {"+1": {"guest": 0.27, "nearest_neighbours": [{"element": "Ga", "count": 4, "mean_charge": 0.77, "in_the_perfect_crystal": 0.77}, {"element": "Al", "count": 2, "mean_charge": 2.1, "in_the_perfect_crystal": 2.1}, {"element": "As", "count": 4, "mean_charge": -1.11, "in_the_perfect_crystal": -1.1}]}, "−1": {"guest": 0.16, "nearest_neighbours": [{"element": "Ga", "count": 1, "mean_charge": 0.23, "in_the_perfect_crystal": 0.77}, {"element": "As", "count": 4, "mean_charge": -1.09, "in_the_perfect_crystal": -1.1}]}}}, "second_code": {"method": "Our DFT code repeated the stable states in r²SCAN as single points on VASP's structures and spins, with its own PAW files and its own energies of the elements. It then searched each for a lower electronic state, with the spin free and the atoms held. The structures, the band edges, any change in a larger supercell and any hydrogen-like estimate are taken from the first calculation, so those aren't checked.", "levels_above_valence_band": {"(+1/−1)": {"VASP_eV": 1.48, "dft_eV": 1.48, "difference_as_percent_of_the_gap": 0.4}}, "formation_energy_from_the_elements_in_mid_gap": {"VASP_eV": 1.62, "dft_eV": 1.62, "difference_as_percent": 0.5}, "search_by_charge": {"+1": "It found no state more than 0.05 eV lower.", "−1": "It found no state more than 0.05 eV lower."}}}, "HSE06": {"method": {"name": "HSE06 supercell at one k-point, with the atoms relaxed from where r²SCAN left them after a search in PBEsol, and corrected for its size, with r²SCAN's changes of energy in a larger supercell of 96 atoms at four k-points", "program": "Our DFT code, after the semilocal runs in VASP 6.6.1, with our own scripts for the search, the relaxations and the size correction", "known_error": "As it's run here, against 9 measured levels of interstitials (all in Si or Ge), this method was 0.13 eV off on average, or 12% of the gap (28% at worst), where guessing mid-gap is 26% off. Any that it didn't find in the gap (2) count as at its edge. That missed our pass mark, since it lacked over a fifth of the levels. It gave no value for 1 more. The tests of the method as it's run here weren't blind: the calculation, and our rules for which values count, were refined after results on those cases had been seen, though nothing was fitted to them."}, "values": {"host_band_gap_eV": 1.67, "stable_charges": [1, -1], "further_charges_may_be_stable": true, "transition_levels": [{"charges": "+1/-1", "above_valence_band_eV": 1.58, "below_conduction_band_eV": 0.09}]}}, "DD-RSH-CAM": {"method": {"name": "DD-RSH-CAM supercell at one k-point, with the atoms relaxed from where r²SCAN left them after a search in PBEsol, and corrected for its size, with r²SCAN's changes of energy in a larger supercell of 96 atoms at four k-points", "program": "Our DFT code, after the semilocal runs in VASP 6.6.1, with our own scripts for the search, the relaxations and the size correction", "known_error": "As it's run here, against 9 measured levels of interstitials (all in Si or Ge), this method was 0.23 eV off on average, or 20% of the gap (54% at worst), and mostly too high, where guessing mid-gap is 26% off. Any that it didn't find in the gap (2) count as at its edge. That missed our pass mark, since it lacked over a fifth of the levels. It gave no value for 1 more. The tests of the method as it's run here weren't blind: the calculation, and our rules for which values count, were refined after results on those cases had been seen, though nothing was fitted to them."}, "values": {"host_band_gap_eV": 1.89, "stable_charges": [1, -1], "transition_levels": [{"charges": "+1/-1", "above_valence_band_eV": 1.73, "below_conduction_band_eV": 0.16}]}}}, "agreement": "The functionals r²SCAN, HSE06 and DD-RSH-CAM agree that this defect can turn positive (a donor level) or negative (an acceptor level), and that it is stable at a charge of +1 and −1. A level counts here however deep it is, and needn't dope the crystal. Further charges may be stable in HSE06. The one level that can be compared is (+1/−1): r²SCAN, HSE06 and DD-RSH-CAM put it 89%, 95% and 92% of the way up their gaps, and differ by 6% of the gap. These results aren't independent: the hybrids start from r²SCAN's structures and spins, or from each other's, and try no other charge, and r²SCAN takes HSE06's band edges.", "formation_energy_from_the_elements_in_mid_gap": {"about": "The guest comes from its element at 0 K, and any atom that it replaces returns to its own, so no compound limits their chemical potentials. The Fermi level is in the middle of HSE06's gap, and each method has its own lowest charge there. The elements have r²SCAN's structures and magnetic orders in each method, but for weak moments and moves worth under 0.05 eV, and any change that r²SCAN found in a larger supercell is added in each. Unless it's noted otherwise, the r²SCAN and rev-vdW-DF2 values are VASP's, shifted by our DFT code's difference from it on single points in r²SCAN. The HSE06 value comes from the same code and supercells as its levels, with no dispersion forces. The rev-vdW-DF2 value comes from single points in VASP on r²SCAN's structures and spins, at each charge within 0.5 eV of the lowest in r²SCAN. HSE06's and rev-vdW-DF2's formation energies haven't been checked against measurements.", "r²SCAN": {"program": "VASP, shifted towards our DFT code", "charge": 1, "energy_eV": 1.62}, "HSE06": {"program": "our DFT code", "charge": 1, "energy_eV": 1.32, "by_charge_with_fermi_level_at_valence_band_top_eV": {"+1": 0.49, "−1": 3.66}}, "rev-vdW-DF2": {"program": "VASP, shifted towards our DFT code", "charge": 1, "energy_eV": 1.59}, "agreement": {"on_the_sign": "they agree", "spread_eV": 0.3, "spread_as_percent_of_the_mean_size": 20}}, "explaining_quantities": {"about": "These are for the first supercell, and the charges that came out stable, except those whose energy is only an estimate. Each functional relaxes from the last one's structure, and stops once it's predicted to gain under 8 meV more (16 in r²SCAN, after its first step), so distances may be a few hundredths of an Å off its own minimum, or still the last one's. One k-point can split bonds that should be equal, by as much as 6% for a soft centre in a narrow gap, and so a splitting of that size doesn't show a real distortion. A guest's move off its site may be false too. Orbitals are Kohn–Sham ones at the supercell's one k-point, which misses the band edges, and count from that functional's own valence-band top with no correction for the cell's charge, so they aren't transition levels. The nearest atoms needn't all be bonded.", "host_band_edges_on_r²SCAN's_structure_with_the_mean_potentials_aligned": {"r²SCAN": {"valence_band_top_eV": 0.0, "conduction_band_bottom_eV": 1.28}, "HSE06": {"valence_band_top_eV": -0.18, "conduction_band_bottom_eV": 1.49}}, "host_static_permittivity_in_r²SCAN_principal_values": [12.6, 12.6, 12.6], "r²SCAN": {"moments_and_shares": "within VASP's atomic spheres", "by_charge": {"+1": {"no_atom_moved_in_this_functional": true, "nearest_atoms_Å": {"As": [2.5, 2.5, 2.51, 2.51], "Ga": [2.86, 2.87, 2.88, 2.88], "Al": [2.85, 2.86]}, "largest_move_of_a_host_atom_Å": 0.1, "the_cell's_moment_μB": 0, "highest_filled_orbital": {"eV": -0.59, "percent_on_the_guest": 11}, "lowest_empty_orbital": {"eV": 1.55, "percent_on_the_guest": 17}}, "-1": {"nearest_atoms_Å": {"As": [2.3, 2.48, 2.52, 2.54], "Ga": [2.34]}, "largest_move_of_a_host_atom_Å": 2.12, "the_cell's_moment_μB": 0, "highest_filled_orbital": {"eV": 0.51, "percent_on_the_guest": 9}, "lowest_empty_orbital": {"eV": 2.0, "percent_on_the_guest": 2}}}}, "HSE06": {"moments_and_shares": "Hirshfeld's and Voronoi's, in our DFT code", "by_charge": {"+1": {"no_atom_moved_in_this_functional": true, "nearest_atoms_Å": {"As": [2.5, 2.5, 2.51, 2.51], "Ga": [2.86, 2.87, 2.88, 2.88], "Al": [2.85, 2.86]}, "largest_move_of_a_host_atom_Å": 0.1, "the_cell's_moment_μB": 0, "highest_filled_orbital": {"eV": -0.66, "percent_on_the_guest": 3}, "lowest_empty_orbital": {"eV": 1.96, "percent_on_the_guest": 11}}, "-1": {"nearest_atoms_Å": {"As": [2.3, 2.5, 2.54, 2.55], "Ga": [2.35]}, "largest_move_of_a_host_atom_Å": 2.1, "the_cell's_moment_μB": 0, "highest_filled_orbital": {"eV": 0.57, "percent_on_the_guest": 4}, "lowest_empty_orbital": {"eV": 2.33, "percent_on_the_guest": 2}}}}, "DD-RSH-CAM": {"moments_and_shares": "Hirshfeld's and Voronoi's, in our DFT code", "by_charge": {"+1": {"nearest_atoms_Å": {"As": [2.51, 2.51, 2.51, 2.52], "Ga": [2.87, 2.87, 2.88, 2.89], "Al": [2.87, 2.88]}, "largest_move_of_a_host_atom_Å": 0.1, "the_cell's_moment_μB": 0, "highest_filled_orbital": {"eV": -0.66, "percent_on_the_guest": 2}, "lowest_empty_orbital": {"eV": 2.07, "percent_on_the_guest": 9}}, "-1": {"nearest_atoms_Å": {"As": [2.31, 2.54, 2.58, 2.6], "Ga": [2.37]}, "largest_move_of_a_host_atom_Å": 2.06, "the_cell's_moment_μB": 0, "highest_filled_orbital": {"eV": 0.64, "percent_on_the_guest": 3}, "lowest_empty_orbital": {"eV": 2.37, "percent_on_the_guest": 2}}}}}, "structure": {"host": {"relaxed_in": "r²SCAN", "relaxed_by": "our DFT code", "cell": {"a": 5.671}, "sites": [["Ga", "3c", 0, 0.5, 0.5], ["Al", "1a", 0, 0, 0], ["As", "4e", 0.2498, 0.2498, 0.2498]], "starting_structure": "an ordered model of a disordered alloy, made by putting other elements into a structure from the Materials Project or the Crystallography Open Database and relaxing it with the learned potential PET-OMat"}, "defect_in_r²SCAN": {"supercell_vectors_Å": [[-5.671, -5.671, 5.671], [-5.671, 5.671, 5.671], [-5.671, 0.0, -11.342]], "the_16_nearest_atoms_from_the_guest_by_charge_Å": {"+1": [["As", 1.45, -1.44, 1.44], ["As", -1.45, -1.43, -1.45], ["As", 1.44, 1.45, -1.45], ["As", -1.45, 1.45, 1.44], ["Ga", 0.0, -2.86, -0.01], ["Al", 2.85, 0.01, 0.0], ["Al", -2.86, 0.01, -0.01], ["Ga", 0.0, 0.01, 2.87], ["Ga", -0.01, 2.88, -0.01], ["Ga", -0.01, 0.01, -2.88], ["As", 4.25, 1.43, 1.42], ["As", 4.26, -1.4, -1.41], ["As", -1.42, -4.26, 1.41], ["As", 1.42, 1.44, 4.25], ["As", 1.41, -4.26, -1.42], ["As", -1.42, -1.41, 4.26]], "-1": [["As", -1.29, 1.36, -1.32], ["Ga", 1.4, -1.32, 1.33], ["As", -1.31, -1.5, 1.48], ["As", 1.53, -1.5, -1.32], ["As", 1.54, 1.35, 1.5], ["Ga", -2.68, -0.04, -2.7], ["Ga", -2.7, 2.73, 0.09], ["Al", 0.11, 2.74, -2.72], ["Ga", -2.71, -0.14, 2.92], ["Al", 0.15, -2.95, -2.7], ["Ga", -2.7, -2.96, 0.13], ["Al", 0.16, 2.73, 2.95], ["Ga", 2.98, -0.12, -2.7], ["Ga", 2.99, 2.73, 0.12], ["Al", 0.12, -2.94, 2.96], ["Ga", 3.02, -0.02, 3.03]]}}}, "notes": {"on all the methods": ["Charges from +3 to −1 were calculated, in a supercell of 48 atoms whose images lie 9.8 Å apart. There, at one mean-value k-point, away from Γ, VASP relaxed 87 defect structures with PBEsol, and then, with r²SCAN, the best at each charge that the defect held. A relaxation stops, often at its first step in the second functional, once it is predicted to gain under 4 meV more in the first or 8 meV in the second (16 after its first step), and that gain is counted. One that runs out of steps may have up to 50 meV left. The size correction (after Kumagai and Oba) uses a static permittivity of 12.6. Of the structures in PBEsol, 60 began from random places, at charges of +1, 0 and −1. An earlier best structure at each such charge was also relaxed further in PBEsol, towards a tolerance of 0.2 meV. Where PBEsol left other forms near the best there, the lowest few were relaxed in r²SCAN too. Last, two in PBEsol began from the best structure of a nearby charge. That stage, with its finds carried to nearby charges, lowered the first supercell's own state by 0.80 eV at −1.", "Only its likeliest places and some random ones were calculated, so a lower one may have been missed.", "A guest that takes a host atom's site, and leaves that atom between the others, can count as this defect too, but the search often misses such forms. The values aren't compared with those of the two as separate defects, which may cost less.", "At a charge of −1 it has in effect taken one Ga's site in the first supercell, so the atom without a site is the host's.", "Only the nearest neighbours are listed, so longer bonds may be left out.", "Every value leaves out spin–orbit coupling, which in r²SCAN narrows the host's gap by 0.10 eV (8%).", "The host was relaxed with its symmetry kept. On a coarser k-mesh that both codes took, VASP's gap with the supercell's PAW files differs from our DFT code's in HSE06 by −0.017 eV (−1.0%), and in DD-RSH-CAM by −0.084 eV (−4.5%). The conduction-band bottom is set by our DFT code's gap, so depths below it from VASP's cells would change by as much against VASP's own.", "DD-RSH-CAM's share of exact exchange comes from the electronic permittivity in r²SCAN, and wasn't made self-consistent. Fitted to the screening in the random-phase approximation on r²SCAN's bands, its inverse range is 1.20 Å⁻¹.", "The search can still miss a lower structure. In 91 settled defects of a random sample, twelve further random starting structures at each charge that they held lowered the least energy at some Fermi level by over 0.1 eV in 11, in r²SCAN's first supercell. The median of those falls was 0.4 eV (17% of the gap), and the largest 1.9 eV. Counting unstable charges too, 27 of 424 states fell by over 0.1 eV. This record's search had one more round than was tested there, and how often that still misses a structure wasn't measured.", "To scale any error here, 0.1 eV is 6% of this crystal's gap in HSE06. The tests and other runs of ours that the methods' notes cite mostly used earlier builds of the programs."], "on r²SCAN": ["Aligned by the mean electrostatic potential, HSE06's valence-band top lies 0.18 eV below r²SCAN's, and its conduction-band bottom 0.21 eV above r²SCAN's, whose gap is 1.28 eV with the supercell's settings. Unless it is said below, a deep level stays put while those edges move, so its depth changes by that edge's shift.", "With r²SCAN, VASP also relaxed the states that are stable or nearly so in a larger supercell, of 96 atoms whose images lie 13.9 Å apart, and corrected them likewise. That changed their energies by 0.00 eV at +1, +0.10 eV at 0 and −0.11 eV at −1. In that cell they and the perfect crystal were last relaxed with four k-points in place of one, which by itself changed their energies by up to 0.04 eV, except that a state with a trapped or a widely spread carrier kept one, and takes that change from a state without it. The results include those changes, while the structures are the first cell's. Any other charge takes the change of the nearest one that was repeated. Counting from the valence-band top, the first cell alone gave (+1/−1) at 1.53 eV.", "The level (+1/−1) takes more than one electron at once (negative U), and there the charge 0 lies 0.19 eV higher by a hydrogen-like estimate.", "At a charge of +1, it has 4 As at 2.50 Å, 2 Al at 2.86 Å and 4 Ga at 2.87 Å. At a charge of −1, it has 4 As at 2.30 to 2.54 Å and 1 Ga at 2.34 Å, and one Ga atom has moved 2.1 Å away from it.", "Where Cu has a partly filled d or f shell, its levels are less sure, since r²SCAN misplaces such a shell.", "The chemical potentials rest on energies at 0 K in r²SCAN, by our DFT code, of the elements, the host and any competing phases, each relaxed within its symmetry and searched for lower magnetic states in small cells. Those phases were picked from lists of known and predicted crystals by earlier calculations and learned potentials' estimates, so one may have been missed. Unmeasured cells that seem to be only the host with a little of the guest weren't counted."], "on HSE06": ["Our DFT code then relaxed the perfect cell and three of the defect's structures in HSE06, on the same lattice. The perfect cell's atoms hardly moved. The valence-band top and the gap of 1.67 eV are HSE06's by our DFT code for the crystal's own cell, whose atoms were relaxed likewise, but on a k-mesh and with its symmetry kept. That hardly changed the gap.", "At each structure's end our DFT code searched for a lower electronic state, with the net spin free. The atoms were held in that search, so it can miss a state that is lower only once they have moved. For the states that count it found none more than 0.03 eV lower.", "With r²SCAN, VASP also relaxed the states that are stable or nearly so in a larger supercell, of 96 atoms whose images lie 13.9 Å apart, and corrected them likewise. That changed their energies by 0.00 eV at +1, +0.10 eV at 0 and −0.11 eV at −1. In that cell they and the perfect crystal were last relaxed with four k-points in place of one, which by itself changed their energies by up to 0.04 eV, except that a state with a trapped or a widely spread carrier kept one, and takes that change from a state without it. HSE06 wasn't run in that cell, and its energies at those charges are given the same changes. Any other charge takes the change of the nearest one that was repeated.", "As the Fermi level rises through the gap, the defect's charge goes from +1 to −1. (+1/−1) lies 1.58 eV above the valence-band top and 0.09 eV below the conduction-band bottom. It takes more than one electron at once, but there the charge 0 lies 0.08 eV higher by a hydrogen-like estimate, so near that a negative U isn't shown.", "Counting from the valence-band top, the study from r²SCAN's energies, in the same gap, has (+1/−1) at 1.48 eV.", "At a charge of +1, it has 4 As at 2.50 Å, 2 Al at 2.86 Å and 4 Ga at 2.87 Å. At a charge of −1, it has 4 As at 2.30 to 2.55 Å and 1 Ga at 2.35 Å, and one Ga atom has moved 2.1 Å away from it.", "The defect's own relaxation in HSE06 gained 0.00 eV at +1, 0.00 eV at 0 and 0.02 eV at −1.", "Where Cu has a partly filled d or f shell, its levels are less sure, since its starting structures and spins come from semilocal functionals, and a hybrid too can misplace such a shell.", "The level (+1/−1) lies so near the conduction-band bottom that the charge −1 may not be stable."], "on DD-RSH-CAM": ["Our DFT code then relaxed the perfect cell and three of the defect's structures in DD-RSH-CAM, on the same lattice. The perfect cell's atoms moved by up to 0.01 Å, which gained 0.01 eV, and the defect's structures were given the same moves beforehand. The valence-band top and the gap of 1.89 eV are DD-RSH-CAM's by our DFT code for the crystal's own cell, whose atoms were relaxed likewise, but on a k-mesh and with its symmetry kept. That widened the gap by 0.01 eV. DD-RSH-CAM's share of exact exchange falls from 100% at short range to 9% at long range, which is the inverse of the crystal's electronic permittivity, and is half way between at 0.4 Å.", "At each structure's end our DFT code searched for a lower electronic state, with the net spin free. The atoms were held in that search, so it can miss a state that is lower only once they have moved. For the states that count it found none more than 0.03 eV lower.", "With r²SCAN, VASP also relaxed the states that are stable or nearly so in a larger supercell, of 96 atoms whose images lie 13.9 Å apart, and corrected them likewise. That changed their energies by 0.00 eV at +1, +0.10 eV at 0 and −0.11 eV at −1. In that cell they and the perfect crystal were last relaxed with four k-points in place of one, which by itself changed their energies by up to 0.04 eV, except that a state with a trapped or a widely spread carrier kept one, and takes that change from a state without it. DD-RSH-CAM wasn't run in that cell, and its energies at those charges are given the same changes. Any other charge takes the change of the nearest one that was repeated.", "As the Fermi level rises through the gap, the defect's charge goes from +1 to −1. (+1/−1) lies 1.73 eV above the valence-band top and 0.16 eV below the conduction-band bottom. It takes more than one electron at once (negative U), and there the charge 0 lies 0.14 eV higher.", "Counting from the valence-band top, the study from r²SCAN's energies, in HSE06's gap of 1.7 eV, has (+1/−1) at 1.48 eV. That puts (+1/−1) 0.19 eV below HSE06's conduction-band bottom.", "At a charge of +1, it has 4 As at 2.51 Å, 4 Ga at 2.88 Å and 2 Al at 2.87 Å. At a charge of −1, it has 4 As at 2.31 to 2.60 Å and 1 Ga at 2.37 Å, and one Ga atom has moved 2.1 Å away from it.", "The defect's own relaxation in DD-RSH-CAM gained 0.01 eV at +1, 0.01 eV at 0 and 0.05 eV at −1.", "The following capture's numbers are only for information, and aren't settled, since one of its two states isn't counted as stable. At a charge of −1 the defect can capture a hole from the valence-band top, which frees 1.59 eV. The atoms then rearrange, by 27.2 amu^½ Å in mass-weighted distance, and give 0.90 eV to phonons, so the emission peaks at 0.69 eV. Of that relaxation, 0.02 eV is the correction for the cell's size, mostly for the ions' polarisation beyond it. The motion and its forces are only those within the cell. An atom moves by 1.5 Å or more, even to the nearest copy of the final structure. Any error in DD-RSH-CAM's gap passes into these energies. So this capture's relaxation probably includes a step from one well to another, which one pair of parabolas doesn't describe, and no phonon energy, Huang–Rhys factor, barrier or width is given. This capture is at the level (0/−1), 1.59 eV above the valence-band top and 0.30 eV below the conduction-band bottom. That isn't among the levels above, since the state at a charge of 0 misses being stable by 0.14 eV where it comes nearest. In that state, with one unpaired electron, it has 4 As at 2.52 Å, 2 Al at 2.84 Å and 4 Ga at 2.85 to 2.89 Å. The guest has a host atom's site at a charge of −1 but not at 0, so the zero-phonon line and any relaxation energy include that rearrangement, which a capture may not bring about.", "Where Cu has a partly filled d or f shell, its levels are less sure, since its starting structures and spins come from semilocal functionals, and a hybrid too can misplace such a shell."]}, "run_times": ["HSE06 single point, with a search for lower states, in our DFT code (48 atoms): 184 s on 8 vCPUs (AMD EPYC).", "HSE06 relaxation, with a search for lower states, in our DFT code, 4 runs (48 to 49 atoms): 74 to 320 s each on 8 vCPUs (AMD EPYC).", "HSE06 band edges of the host in our DFT code, 2 runs (8 atoms): 12 s each on 16 vCPUs (AMD EPYC).", "HSE06 relaxation of the host's own cell in our DFT code (8 atoms): 14 s on 8 vCPUs (AMD EPYC).", "DD-RSH-CAM single point, with a search for lower states, in our DFT code, 2 runs (48 to 49 atoms): 190 to 337 s each on 8 vCPUs (AMD EPYC).", "DD-RSH-CAM relaxation, with a search for lower states, in our DFT code, 5 runs (48 to 49 atoms): 203 to 503 s each on 8 vCPUs (AMD EPYC, Intel Xeon).", "DD-RSH-CAM band edges of the host in our DFT code, 2 runs (8 atoms): 10 to 16 s each on 16 vCPUs (AMD EPYC, Intel Xeon).", "DD-RSH-CAM relaxation of the host's own cell in our DFT code (8 atoms): 29 s on 8 vCPUs (Intel Xeon).", "HSE06 single point of a reference in our DFT code (1 atoms): 14 s on 8 vCPUs (AMD EPYC).", "r²SCAN single point, with a search for lower states, in our DFT code, 3 runs (48 to 49 atoms): 39 to 57 s each on 8 vCPUs (AMD EPYC, Intel Xeon).", "r²SCAN single point of a reference in our DFT code (1 atoms): 4 s on 8 vCPUs (AMD EPYC)."]}